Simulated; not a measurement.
{"formula": "In3SbSe6", "space_group": "P2_1/m", "property": "orbital make-up of the electronic states", "method": {"name": "r²SCAN+rVV10, with Löwdin's projections of the states", "program": "our DFT code", "known_error": "In our tests on 61 crystals, our DFT code and VASP agreed within 0.05 eV on a centre and 1 point on a share nine times in ten, but another choice of orbitals often changes a share by 10 to 60% of itself, and typically moves a centre by 0.1 eV, or by 0.3 for an early metal's d and 0.7 for a metal's p."}, "notes": ["Our DFT code projects the states on free atoms' orbitals, made orthogonal by Löwdin's method, and our own script averages over energy, so counts and shares are approximate.", "A shell's centre is the mean energy of the middle 80% of its filled states, over all its element's atoms, and its marks are the means around their 10% and 90% points. Its count includes its share of the bonds, so a formally empty shell has one too.", "Energies are from the valence-band top, and states are counted down to −17 eV. A shell may have gaps between its marks, so its centre is a mean and needn't be a level. Weight in a distant band can pull a mark far out, and the centre too.", "The shares of the highest filled and the lowest empty state are means over any states that are degenerate with them. Those within 0.3 eV can differ, since a flatter band nearby can outweigh that state.", "The rest of the states lies in shells that aren't named, such as most elements' outer s, or in no orbital, as between the atoms.", "These states are calculated without spin–orbit coupling, which would split In 5p, Sb 5p and Se 4p.", "The remaining notes are on the crystal's structure and ground state.", "Without spin–orbit coupling, a narrow gap in r²SCAN+rVV10 of a compound of Sb, Te, Hg or Tl can be too wide as well as too narrow."], "caution": "The crystal's structure or ground state is in some doubt; see the notes after the results.", "structure": {"cell": {"a": 11.58, "b": 3.947, "c": 12.878, "beta": 118.8}, "sites": [["In", "2e", 0.0666, 0.25, 0.3834], ["In", "2e", 0.2673, 0.25, 0.0463], ["In", "2e", 0.6424, 0.25, 0.6897], ["Sb", "2e", 0.2742, 0.25, 0.763], ["Se", "2e", 0.0497, 0.25, 0.7762], ["Se", "2e", 0.3163, 0.25, 0.4353], ["Se", "2e", 0.4863, 0.25, 0.2578], ["Se", "2e", 0.6419, 0.25, 0.0564], ["Se", "2e", 0.8538, 0.25, 0.9033], ["Se", "2e", 0.8538, 0.25, 0.4183]], "relaxed_in": "r²SCAN+rVV10", "starting_structure": "a calculated one from the Alexandria database"}, "values": {"filled_shells": {"In 5s": {"electrons_per_atom": 1.0, "centre_eV": -5.85, "lower_mark_eV": -11.6, "upper_mark_eV": -3.3}, "In 5p": {"electrons_per_atom": 1.6, "centre_eV": null, "lower_mark_eV": null, "upper_mark_eV": -1.6}, "Sb 5s": {"electrons_per_atom": 1.9, "centre_eV": -8.4, "lower_mark_eV": -12.3, "upper_mark_eV": -1.7}, "Sb 5p": {"electrons_per_atom": 2.4, "centre_eV": null, "lower_mark_eV": null, "upper_mark_eV": -1.5}, "Se 4p": {"electrons_per_atom": 4.5, "centre_eV": -2.49, "lower_mark_eV": -5.4, "upper_mark_eV": -0.7}}, "shares_within_0.3_eV_of_the_valence_band_top_percent": {"Se 4p": 86, "Sb 5s": 4, "Sb 5p": 4, "In 5p": 2, "In 5s": 1, "the rest": 3}, "shares_within_0.3_eV_of_the_conduction_band_bottom_percent": {"Se 4p": 36, "In 5s": 29, "Sb 5p": 19, "In 5p": 10, "the rest": 5}, "shares_of_the_highest_filled_state_percent": {"Se 4p": 90, "Sb 5p": 4, "Sb 5s": 2, "In 5p": 1, "the rest": 3}, "shares_of_the_lowest_empty_state_percent": {"Se 4p": 34, "In 5s": 30, "Sb 5p": 21, "In 5p": 10, "the rest": 5}}, "ground_state": {"method": "r²SCAN+rVV10", "program": "our DFT code", "energy_above_hull_meV_per_atom": 50, "magnetic_order": "none"}, "notes_on_the_results": {"notes": ["Part of In 5p lies far down, among the s bands, which pull its lower mark down to −13.3 eV, and can pull its centre too, which comes out at −5.74 eV, so neither is given as a value.", "Part of Sb 5p lies far down, among the s bands, which pull its lower mark down to −10.7 eV, and can pull its centre too, which comes out at −4.08 eV, so neither is given as a value.", "The remaining notes are on the crystal's structure and ground state.", "The crystal's relaxation moved far from the starting structure."]}, "run_times": {"this_property": ["Our DFT code, r²SCAN+rVV10 single point with density of states (20 atoms, 72 k-points, 420-point k-mesh for the density of states): 95 s on 16 vCPUs (AMD EPYC)."]}}